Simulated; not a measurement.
{"series": "Responses to fields and strains: Fluorite oxides with 2 Sc on cation sites and 1 W on cation sites, in a cell of 32 formula units, stress-free", "what_changes": "the host", "about": "These values are gathered from the members' own records, and the series may have further members that aren't given here. A pair of members is compared in the methods that have both. The methods disagree on it if two put it in opposite orders, each by more than any stated margin, and it's otherwise too close to tell if one is within that margin. Signs are counted likewise. A percentage is null where the mean size is within the margin. Agreement between methods doesn't show that they're right.", "quantities": [{"quantity": "the polar phase's mean static permittivity", "methods_and_checks": ["DFT, for one domain at 0 K, from structures that the learned potential PET-MAD proposed. Each functional has its own relaxations. Against measurements, the static permittivity of stress-free cells in r²SCAN+rVV10 had errors of −31 to +145% (8 values) in HfO2 and its alloys and −11 to +27% (6 values) in ZrO2 and its alloys."], "members": [{"member": "Hf0.5Zr0.5O2", "r²SCAN+rVV10": 23.6, "r²SCAN": 24.5, "PBEsol": 25.0, "LDA": 23.4, "HSE06": 23.5}, {"member": "HfO2", "r²SCAN+rVV10": 21.7, "r²SCAN": 22.5, "PBEsol": 23.1, "LDA": 21.8, "HSE06": 21.7}, {"member": "ZrO2", "r²SCAN+rVV10": 25.6, "r²SCAN": 26.7, "PBEsol": 27.0, "LDA": 25.0, "HSE06": 25.7}], "agreement": {"margin": 0.2, "all methods": {"on_each_member's_sign": {"agree": 3, "disagree": 0}, "on_each_pair's_order": {"agree": 3, "disagree": 0}}, "r²SCAN against r²SCAN+rVV10": {"on_each_member's_sign": {"agree": 3, "disagree": 0}, "on_each_pair's_order": {"agree": 3, "disagree": 0}, "mean_difference": 0.933, "mean_absolute_difference_as_percent_of_the_mean_size": 3.9, "mean_absolute_difference_in_changes_between_members_as_percent_of_their_mean_size": 7.7}, "PBEsol against r²SCAN+rVV10": {"on_each_member's_sign": {"agree": 3, "disagree": 0}, "on_each_pair's_order": {"agree": 3, "disagree": 0}, "mean_difference": 1.4, "mean_absolute_difference_as_percent_of_the_mean_size": 5.9, "mean_absolute_difference_in_changes_between_members_as_percent_of_their_mean_size": 0.0}, "LDA against r²SCAN+rVV10": {"on_each_member's_sign": {"agree": 3, "disagree": 0}, "on_each_pair's_order": {"agree": 3, "disagree": 0}, "mean_difference": -0.233, "mean_absolute_difference_as_percent_of_the_mean_size": 1.3, "mean_absolute_difference_in_changes_between_members_as_percent_of_their_mean_size": 17.9}, "HSE06 against r²SCAN+rVV10": {"on_each_member's_sign": {"agree": 3, "disagree": 0}, "on_each_pair's_order": {"agree": 3, "disagree": 0}, "mean_difference": 0.0, "mean_absolute_difference_as_percent_of_the_mean_size": 0.3, "mean_absolute_difference_in_changes_between_members_as_percent_of_their_mean_size": 5.1}}}, {"quantity": "the polar phase's e33, in C/m²", "methods_and_checks": ["DFT, for one domain at 0 K, from structures that the learned potential PET-MAD proposed. Each functional has its own relaxations. Signs are for an axis along the polarisation, as counted from the fluorite structure. This quantity wasn't checked against measurements in HfO2 or ZrO2."], "members": [{"member": "Hf0.5Zr0.5O2", "r²SCAN+rVV10": -1.58, "r²SCAN": -1.5, "PBEsol": -1.5, "LDA": -1.64, "HSE06": -1.48}, {"member": "HfO2", "r²SCAN+rVV10": -1.44, "r²SCAN": -1.37, "PBEsol": -1.39, "LDA": -1.49, "HSE06": -1.4}, {"member": "ZrO2", "r²SCAN+rVV10": -1.77, "r²SCAN": -1.71, "PBEsol": -1.66, "LDA": -1.82, "HSE06": -1.67}], "agreement": {"margin": 0.015, "all methods": {"on_each_member's_sign": {"agree": 3, "disagree": 0}, "on_each_pair's_order": {"agree": 3, "disagree": 0}}, "r²SCAN against r²SCAN+rVV10": {"on_each_member's_sign": {"agree": 3, "disagree": 0}, "on_each_pair's_order": {"agree": 3, "disagree": 0}, "mean_difference": 0.07, "mean_absolute_difference_as_percent_of_the_mean_size": 4.4, "mean_absolute_difference_in_changes_between_members_as_percent_of_their_mean_size": 6.1}, "PBEsol against r²SCAN+rVV10": {"on_each_member's_sign": {"agree": 3, "disagree": 0}, "on_each_pair's_order": {"agree": 3, "disagree": 0}, "mean_difference": 0.08, "mean_absolute_difference_as_percent_of_the_mean_size": 5.0, "mean_absolute_difference_in_changes_between_members_as_percent_of_their_mean_size": 18.2}, "LDA against r²SCAN+rVV10": {"on_each_member's_sign": {"agree": 3, "disagree": 0}, "on_each_pair's_order": {"agree": 3, "disagree": 0}, "mean_difference": -0.0533, "mean_absolute_difference_as_percent_of_the_mean_size": 3.3, "mean_absolute_difference_in_changes_between_members_as_percent_of_their_mean_size": 3.0}, "HSE06 against r²SCAN+rVV10": {"on_each_member's_sign": {"agree": 3, "disagree": 0}, "on_each_pair's_order": {"agree": 3, "disagree": 0}, "mean_difference": 0.08, "mean_absolute_difference_as_percent_of_the_mean_size": 5.0, "mean_absolute_difference_in_changes_between_members_as_percent_of_their_mean_size": 18.2}}}, {"quantity": "the polar phase's d33 with its plane clamped, in pm/V", "methods_and_checks": ["DFT, for one domain at 0 K, from structures that the learned potential PET-MAD proposed. Each functional has its own relaxations. Signs are for an axis along the polarisation, as counted from the fluorite structure. This quantity wasn't checked against measurements in HfO2 or ZrO2."], "members": [{"member": "Hf0.5Zr0.5O2", "r²SCAN+rVV10": -4.15, "r²SCAN": -3.92, "PBEsol": -4.09, "LDA": -4.33, "HSE06": -3.77}, {"member": "HfO2", "r²SCAN+rVV10": -3.63, "r²SCAN": -3.42, "PBEsol": -3.64, "LDA": -3.77, "HSE06": -3.47}, {"member": "ZrO2", "r²SCAN+rVV10": -4.82, "r²SCAN": -4.64, "PBEsol": -4.64, "LDA": -4.95, "HSE06": -4.37}], "agreement": {"margin": 0.05, "all methods": {"on_each_member's_sign": {"agree": 3, "disagree": 0}, "on_each_pair's_order": {"agree": 3, "disagree": 0}}, "r²SCAN against r²SCAN+rVV10": {"on_each_member's_sign": {"agree": 3, "disagree": 0}, "on_each_pair's_order": {"agree": 3, "disagree": 0}, "mean_difference": 0.207, "mean_absolute_difference_as_percent_of_the_mean_size": 4.9, "mean_absolute_difference_in_changes_between_members_as_percent_of_their_mean_size": 4.2}, "PBEsol against r²SCAN+rVV10": {"on_each_member's_sign": {"agree": 3, "disagree": 0}, "on_each_pair's_order": {"agree": 3, "disagree": 0}, "mean_difference": 0.0767, "mean_absolute_difference_as_percent_of_the_mean_size": 2.0, "mean_absolute_difference_in_changes_between_members_as_percent_of_their_mean_size": 16.0}, "LDA against r²SCAN+rVV10": {"on_each_member's_sign": {"agree": 3, "disagree": 0}, "on_each_pair's_order": {"agree": 3, "disagree": 0}, "mean_difference": -0.15, "mean_absolute_difference_as_percent_of_the_mean_size": 3.6, "mean_absolute_difference_in_changes_between_members_as_percent_of_their_mean_size": 4.2}, "HSE06 against r²SCAN+rVV10": {"on_each_member's_sign": {"agree": 3, "disagree": 0}, "on_each_pair's_order": {"agree": 3, "disagree": 0}, "mean_difference": 0.33, "mean_absolute_difference_as_percent_of_the_mean_size": 7.9, "mean_absolute_difference_in_changes_between_members_as_percent_of_their_mean_size": 24.4}}}, {"quantity": "the tetragonal phase's mean static permittivity", "methods_and_checks": ["DFT, for one domain at 0 K, from structures that the learned potential PET-MAD proposed. Each functional has its own relaxations. Against measurements, the static permittivity of stress-free cells in r²SCAN+rVV10 had errors of −31 to +145% (8 values) in HfO2 and its alloys and −11 to +27% (6 values) in ZrO2 and its alloys."], "members": [{"member": "Hf0.5Zr0.5O2", "r²SCAN+rVV10": 52.4, "r²SCAN": 68.5, "PBEsol": 56.2, "LDA": 46.5, "HSE06": 59.4}, {"member": "HfO2", "note": "In r²SCAN and HSE06 the tetragonal cell has distorted with the cell's own period, and only 41 to 45% of the Hf and Zr that could have eight bonds keep them. That can halve its permittivity. The other methods are in a less distorted form. The tetragonal phase's ions don't respond linearly to fields of ±1 MV/cm in r²SCAN+rVV10, so its linear values may hold only for much smaller ones.", "r²SCAN+rVV10": 65.1, "r²SCAN": 30.8, "PBEsol": 73.7, "LDA": 57.8, "HSE06": 28.5}, {"member": "ZrO2", "note": "Its own record lists a doubt. In r²SCAN+rVV10 the tetragonal cell would deform if it were wholly free, so its permittivity is only that of a held cell. The other methods weren't tested for that.", "PBEsol": 51.5, "LDA": 41.8, "HSE06": 51.9}]}, {"quantity": "the monoclinic phase's mean static permittivity", "methods_and_checks": ["DFT, for one domain at 0 K, from structures that the learned potential PET-MAD proposed. Each functional has its own relaxations. Against measurements, the static permittivity of stress-free cells in r²SCAN+rVV10 had errors of −31 to +145% (8 values) in HfO2 and its alloys and −11 to +27% (6 values) in ZrO2 and its alloys."], "members": [{"member": "Hf0.5Zr0.5O2", "r²SCAN+rVV10": 19.0, "r²SCAN": 19.4, "PBEsol": 20.0, "LDA": 19.0, "HSE06": 18.6}, {"member": "HfO2", "r²SCAN+rVV10": 17.9, "r²SCAN": 18.2, "PBEsol": 18.8, "LDA": 18.0, "HSE06": 17.6}, {"member": "ZrO2", "r²SCAN+rVV10": 20.2, "r²SCAN": 20.5, "PBEsol": 21.0, "LDA": 19.9, "HSE06": 19.7}], "agreement": {"margin": 0.2, "all methods": {"on_each_member's_sign": {"agree": 3, "disagree": 0}, "on_each_pair's_order": {"agree": 3, "disagree": 0}}, "r²SCAN against r²SCAN+rVV10": {"on_each_member's_sign": {"agree": 3, "disagree": 0}, "on_each_pair's_order": {"agree": 3, "disagree": 0}, "mean_difference": 0.333, "mean_absolute_difference_as_percent_of_the_mean_size": 1.8, "mean_absolute_difference_in_changes_between_members_as_percent_of_their_mean_size": 4.3}, "PBEsol against r²SCAN+rVV10": {"on_each_member's_sign": {"agree": 3, "disagree": 0}, "on_each_pair's_order": {"agree": 3, "disagree": 0}, "mean_difference": 0.9, "mean_absolute_difference_as_percent_of_the_mean_size": 4.7, "mean_absolute_difference_in_changes_between_members_as_percent_of_their_mean_size": 8.7}, "LDA against r²SCAN+rVV10": {"on_each_member's_sign": {"agree": 3, "disagree": 0}, "on_each_pair's_order": {"agree": 3, "disagree": 0}, "mean_difference": -0.0667, "mean_absolute_difference_as_percent_of_the_mean_size": 0.7, "mean_absolute_difference_in_changes_between_members_as_percent_of_their_mean_size": 17.4}, "HSE06 against r²SCAN+rVV10": {"on_each_member's_sign": {"agree": 3, "disagree": 0}, "on_each_pair's_order": {"agree": 3, "disagree": 0}, "mean_difference": -0.4, "mean_absolute_difference_as_percent_of_the_mean_size": 2.1, "mean_absolute_difference_in_changes_between_members_as_percent_of_their_mean_size": 8.7}}}]}